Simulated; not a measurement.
{"formula": "Y2Pd2Ga3", "space_group": "C2/m", "property": "orbital make-up of the electronic states", "method": {"name": "r²SCAN, with Löwdin's projections of the states", "program": "our DFT code", "known_error": "In our tests on 61 crystals, our DFT code and VASP agreed within 0.05 eV on a centre and 1 point on a share nine times in ten, but another choice of orbitals often changes a share by 10 to 60% of itself, and typically moves a centre by 0.1 eV, or by 0.3 for an early metal's d and 0.7 for a metal's p."}, "notes": ["Our DFT code projects the states on free atoms' orbitals, made orthogonal by Löwdin's method, and our own script averages over energy, so counts and shares are approximate.", "A shell's centre is the mean energy of the middle 80% of its filled states, over all its element's atoms, and its marks are the means around their 10% and 90% points. Its count includes its share of the bonds, so a formally empty shell has one too.", "Energies are from the Fermi level, and states are counted down to −12 eV, or −17 for Y 4d, Ga 4s and Ga 4p. A shell may have gaps between its marks, so its centre is a mean and needn't be a level. Weight in a distant band can pull a mark far out, and the centre too.", "Densities of states are of both spins, and are converged to about 5%, except beside narrow peaks and in dips. Those at the Fermi level are averaged over about 0.1 eV, so beside a steep edge they take in its tail.", "The rest of the states lies in shells that aren't named, such as most elements' outer s, or in no orbital, as between the atoms. Most metals' empty p shells aren't projected on, so their neighbours' counts and shares take in part of that weight.", "The d shell of Y is wide enough to take in part of the neighbours' states, so its weight in the filled states and at the Fermi level can be too high."], "structure": {"cell": {"a": 10.001, "b": 4.357, "c": 6.629, "beta": 113.47}, "sites": [["Y", "4i", 0.3478, 0, 0.2266], ["Pd", "4i", 0.3639, 0, 0.7755], ["Ga", "2a", 0, 0, 0], ["Ga", "4i", 0.1115, 0, 0.4378]], "relaxed_in": "r²SCAN", "starting_structure": "a calculated one from the Alexandria database"}, "values": {"filled_shells": {"Y 4d": {"electrons_per_atom": 2.0, "centre_eV": -2.28, "lower_mark_eV": -6.4, "upper_mark_eV": -0.2}, "Pd 4d": {"electrons_per_atom": 9.2, "centre_eV": -3.58, "lower_mark_eV": -4.7, "upper_mark_eV": -2.2}, "Ga 4s": {"electrons_per_atom": 1.1, "centre_eV": -6.75, "lower_mark_eV": -9.0, "upper_mark_eV": -1.9}, "Ga 4p": {"electrons_per_atom": 2.3, "centre_eV": -2.92, "lower_mark_eV": -6.8, "upper_mark_eV": -0.4}}, "states_at_the_fermi_level_per_eV_per_atom": 0.49, "mean_states_per_eV_per_atom_in_ranges_from_the_fermi_level": {"−1.5 to 0 eV": 0.53, "−0.3 to 0 eV": 0.64, "0 to 0.3 eV": 0.49, "0 to 1.5 eV": 0.45}, "shares_at_the_fermi_level_percent": {"Y 4d": 45, "Ga 4p": 33, "Pd 4d": 11, "Ga 4s": 4, "the rest": 8}, "states_at_the_fermi_level_per_eV_per_atom_of_its_element": {"Y 4d": 0.77, "Pd 4d": 0.18, "Ga 4s": 0.041, "Ga 4p": 0.37}}, "ground_state": {"method": "r²SCAN", "program": "our DFT code", "energy_above_hull_meV_per_atom": 68, "magnetic_order": "none"}, "notes_on_the_results": {"notes": ["Within 1.5 eV of the Fermi level the density of states, per eV and atom and averaged over about 0.1 eV, is highest (0.69) at −0.20 eV. Within 1.5 eV of the Fermi level it is lowest (0.32) at +0.80 eV."]}, "run_times": {"this_property": ["Our DFT code, r²SCAN single point with density of states (7 atoms, 486 k-points, 3,179-point k-mesh for the density of states): 37 s on 16 vCPUs (AMD EPYC)."]}}